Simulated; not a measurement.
{"formula": "K2MnPO3F4", "space_group": "P2_1/c", "property": "refractive index and optical absorption", "method": {"name": "r²SCAN+U by independent particles, moved to HSE06's gap, without excitons, local fields, phonons or spin–orbit coupling", "program": "dft", "known_error": "We have no test on magnets, and in our tests on 54 other crystals with direct gaps over 1.2 eV, it missed the refractive index measured below the gap by 3% on average."}, "notes": ["In a magnet one shift for all transitions is crude, and those within an ion's own shell, which colour many such crystals, are missing.", "The onsets share the error of HSE06's gap. In our tests on 44 magnetic insulators of 3d metals, HSE06 missed the measured gap, mostly an edge of absorption, by 0.7 eV on average, and was usually too wide.", "Coordinates of k are in the reciprocal axes of the conventional cell.", "The remaining notes are on the crystal's structure and ground state.", "In our tests on five chlorides and bromides, the gap in r²SCAN with a U was up to 1.5 eV too narrow. We have tested no fluoride, whose gap may be several eV too narrow.", "r²SCAN+U can choose the wrong magnetic order, or give one to a crystal that really has none."], "caution": "The crystal's structure or ground state is in some doubt; see the notes after the results.", "values": {"refractive_index_at_long_wavelengths": 1.49, "electronic_permittivity": 2.23, "refractive_index_at_589_nm": 1.51, "refractive_index_at_589_nm_by_polarisation": {"along b": 1.48, "at 7° from a": 1.51, "nearly perpendicular to the ab plane": 1.53}, "birefringence_at_long_wavelengths": 0.046, "birefringence_at_589_nm": 0.051, "abbe_number": 50, "onset_of_direct_absorption_at_1_per_μm_eV": 4.88, "onset_above_band_gap_eV": 1.14, "onset_of_direct_absorption_at_10_per_μm_eV": 5.0, "direct_absorption_at_589_nm_per_μm": 0, "efficiency_of_an_ideal_solar_cell_0.5_μm_thick_by_direct_absorption_percent": 0.0}, "structure": {"cell": {"a": 6.78, "b": 7.499, "c": 13.894, "beta": 104.52}, "sites": [["K", "4e", 0.1038, 0.3405, 0.2538], ["K", "4e", 0.4897, 0.251, 0.558], ["Mn", "2a", 0, 0, 0], ["Mn", "2c", 0, 0, 0.5], ["P", "4e", 0.2911, 0.7393, 0.154], ["O", "4e", 0.1468, 0.6026, 0.6259], ["O", "4e", 0.2675, 0.5997, 0.0715], ["O", "4e", 0.3015, 0.6721, 0.2557], ["F", "4e", 0.1134, 0.0558, 0.3964], ["F", "4e", 0.0943, 0.254, 0.0667], ["F", "4e", 0.2332, 0.5026, 0.4546], ["F", "4e", 0.4917, 0.1809, 0.8463]], "relaxed_in": "r²SCAN+U (U = 1.7 eV on Mn)", "starting_structure": "a measured one from the Crystallography Open Database"}, "ground_state": {"method": "r²SCAN+U", "program": "dft", "energy_above_hull_meV_per_atom": 0, "magnetic_order": "antiferromagnetic"}, "notes_on_the_results": {"notes": ["Every transition is moved up by 1.74 eV, which makes the least direct gap 3.75 eV, as in HSE06. That is also its band gap, to within 0.02 eV.", "The transition across r²SCAN+U's least direct gap, at the zone-boundary point k = (0.5, 0.5, 0), is forbidden or nearly so: its Kane energy 2|p|²/m is under 0.01 eV. No transition at that point up to 3.0 eV higher has a mean Kane energy of 1 eV.", "Direct absorption that is under 1 per μm, but can still matter in a thick piece, begins at the least direct gap of 3.75 eV.", "Some polarisation reaches 1 per μm at 4.86 eV, and at 5.90 eV all of them do, a spread of 1.05 eV. The first polarisation lies at 51° from a and the last at 38° from a, 89° apart. In between, the strongest absorption falls back to 0.24 per μm, at 5.21 eV.", "Up to 11 eV, the mean ε₂, smoothed by 0.1 eV, has 8 peaks, of which the lowest in energy and the most prominent are 0.97 at 5.0 eV, 1.6 at 7.6 eV, 0.94 at 9.0 eV and 1.4 at 10.4 eV.", "The remaining notes are on the crystal's structure and ground state.", "The crystal's relaxation moved far from the starting structure."]}, "run_times": {"this_property": ["HSE06 single point with band energies (44 atoms, 12 k-points, bands at 6 k-points, spin-polarised): 72 s on 32 vCPUs (AMD EPYC).", "r²SCAN+U single point with independent-particle optics (44 atoms, 75 k-points, 329 bands, k·p interpolation between the k-points, spin-polarised): 5.0 min on 16 vCPUs (AMD EPYC).", "r²SCAN+U single point with independent-particle optics (44 atoms, 75 k-points, 1 k-point for the optics, 84 empty bands, spin-polarised): 4.3 min on 16 vCPUs (AMD EPYC).", "Together these used 3.1 vCPU-hours."]}}